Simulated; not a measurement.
{"formula": "La5AsSe4", "space_group": "I4/mmm", "property": "plasma frequency and Fermi velocity", "method": {"name": "r²SCAN+rVV10", "program": "The DFT code and BoltzTraP2 26.3.1", "known_error": "In our tests on 28 metals, its plasma frequencies missed the measured ones by 13% in the median and were mostly too high, most of all in the magnets Fe and FeSn, at 1.7 and 2.6 times the measured."}, "notes": ["BoltzTraP2 interpolated the bands from 456 irreducible k-points. The sums over the Fermi surface are at 300 K, without spin–orbit coupling. The plasma frequency is Drude's, unscreened. All electrons are taken to have one mean free path λ, which isn't calculated. Correlations that make electrons heavier are left out."], "values": {"plasma_frequency_eV": 4.46, "rms_fermi_velocity_1e5_m_per_s": 6.55, "resistivity_times_mean_free_path_1e-16_ohm_m2": 17.0, "lowest_plasma_frequency_eV": 4.09, "highest_plasma_frequency_eV": 4.63, "resistivity_times_mean_free_path_along_best_axis_1e-16_ohm_m2": 15.5, "resistivity_times_mean_free_path_along_worst_axis_1e-16_ohm_m2": 21.1}, "structure": {"cell": {"a": 4.313, "c": 30.482}, "sites": [["La", "2a", 0, 0, 0], ["La", "4e", 0, 0, 0.2011], ["La", "4e", 0, 0, 0.4011], ["As", "2b", 0, 0, 0.5], ["Se", "4e", 0, 0, 0.1006], ["Se", "4e", 0, 0, 0.3006]], "relaxed_in": "r²SCAN+rVV10", "starting_structure": "a calculated one from the Alexandria database"}, "ground_state": {"method": "r²SCAN+rVV10", "program": "dft", "energy_above_hull_meV_per_atom": 6, "magnetic_order": "none"}, "notes_on_the_results": {"notes": ["The plasma frequency is 4.63 eV in the ab plane and 4.09 along c, with a root mean square of 4.46. On their own k-mesh, these sums have 0.50 states per eV and atom at the Fermi level.", "The resistivity times λ is 15.5 × 10⁻¹⁶ Ω m² in the ab plane and 21.1 along c, with a harmonic mean of 17.0."]}, "run_times": {"this_property": ["r²SCAN+rVV10 single point with band energies, 7 runs (10 atoms, 243 k-points): from 11 s (bands at 35 k-points) to 32 s (bands at 320 k-points) on 16 vCPUs (AMD EPYC), summing to 2.6 min.", "BoltzTraP2, band interpolation and Boltzmann transport, 4 runs (10 atoms, 7 bands): from 5 s (35 irreducible k-points) to 9 s (456 irreducible k-points) on 4 vCPUs (AMD EPYC), summing to 29 s.", "Together these used 44 vCPU-minutes."]}}